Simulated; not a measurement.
{"formula": "SrHfF6", "space_group": "P2_1/c", "property": "lattice thermal conductivity", "of": {"temperature_K": 600}, "method": {"name": "the phonons' Boltzmann equation with three-phonon, four-phonon and isotope scattering, and wave-like tunnelling between branches, on forces from r²SCAN", "program": "The DFT code, phono3py 4.13 and FourPhonon 1.3, with our own scripts for the force constants", "known_error": "In our tests near 300 K, some in PBEsol, crystals that were too anharmonic for this method or had imaginary modes came out at 0.3 to 4 times the measured value."}, "notes": ["An element's sites are numbered in the order in which the structure lists them.", "Wavevectors q are in the reciprocal axes of the conventional cell.", "The values leave out spin–orbit coupling.", "The remaining notes are on the crystal's structure and ground state.", "A real form can lie above another if it is made at high pressure or temperature. DFT can also misrank two forms, as r²SCAN puts rutile above anatase, and hcp Co above bcc.", "The gap of a halide in r²SCAN is typically 25 to 35% too narrow, by our tests."], "caution": "Some of these results are doubtful; see the notes after them.", "values": {"conductivity_W_per_m_K": null}, "structure": {"cell": {"a": 5.983, "b": 6.031, "c": 14.378, "beta": 99.05}, "sites": [["Sr", "4e", 0.1498, 0.0975, 0.1384], ["Hf", "4e", 0.3248, 0.1363, 0.4021], ["F", "4e", 0.1031, 0.6041, 0.911], ["F", "4e", 0.1079, 0.2115, 0.7935], ["F", "4e", 0.1347, 0.1383, 0.9619], ["F", "4e", 0.405, 0.4988, 0.7836], ["F", "4e", 0.4127, 0.1067, 0.5534], ["F", "4e", 0.4281, 0.644, 0.5916]], "relaxed_in": "r²SCAN", "starting_structure": "a measured one from the Crystallography Open Database"}, "ground_state": {"method": "r²SCAN", "program": "dft", "energy_above_hull_meV_per_atom": 15, "magnetic_order": "none"}, "notes_on_the_results": {"notes": ["The conductivity isn't settled, since at 600 K the calculated widths of its phonons are on average 25.5% of their frequencies, counting none as over 100%, and we trust this perturbation theory only up to 8%. Without four-phonon scattering, whose calculated rates are unsure once they are so high, the mean width would be 10.8%. The fitted force constants give no imaginary phonon.", "The solution itself came to 0.70 W/(m K), as a mean over directions. That and the figures below may be far off, and count as no values. In our tests, crystals that were too anharmonic mostly came out at 0.4 to 0.9 times their measured conductivities, but CuI at 4 times. The force constants were fitted to the forces in 70 randomly displaced supercells, with Born charges found by perturbation theory with r²SCAN.", "By direction, the solution came to 0.70 W/(m K) along a, 0.69 along b and 0.71 along c, and its principal values are 0.64, 0.69 and 0.78. The lowest lies 38° from a.", "The heat capacity is 2.48 MJ/(m³ K). In displacements as large as classical thermal motion's, the cubic forces are 26% of the harmonic ones. The strongest bonds set that figure, which says little of a loosely held atom. Over all the modes, most of which carry little heat, the phonons' widths are on average 25.5% of their frequencies, and would be 10.8% without four-phonon scattering. Four-phonon collisions make 39% of the scattering of those that carry the heat.", "Half of the heat is carried by phonons below 34 cm⁻¹, and nine tenths below 452, in a spectrum that reaches 615. Half is carried by free paths of over 1.3 nm, in modes that hold 1.1% of the heat capacity. Half is carried by phonons that are faster than 1.7 km/s, and half by those that live longer than 0.89 ps. These medians follow whichever modes still carry the heat, so more scattering can raise them.", "By frequency, in steps of 100 cm⁻¹ from zero, the shares of the heat are 69, 11, 6, 4, 2 and 8%. By branch, counted from the lowest at each wavevector, the first 6 carry 26, 20, 10, 4, 2 and 0%, and the other 90 together 37%.", "These are the 8 modes with the largest shares of the heat on this mesh of 147 wavevectors, each with its number of equivalent wavevectors, its frequency, speed and lifetime, and their joint share: branch 2 at q = (1/7, 1/7, 0), ×4, 22 cm⁻¹, 2.5 km/s, 4.0 ps, 5.5%; branch 1 at q = (1/7, 0, 0), ×2, 17 cm⁻¹, 2.4 km/s, 5.0 ps, 4.0%; branch 1 at q = (0, 0, 1/3), ×2, 13 cm⁻¹, 1.7 km/s, 8.3 ps, 3.2%; branch 3 at q = (1/7, 0, 0), ×2, 26 cm⁻¹, 2.7 km/s, 2.5 ps, 2.4%; branch 1 at q = (0, 1/7, 1/3), ×4, 22 cm⁻¹, 2.0 km/s, 2.4 ps, 2.3%; branch 2 at q = (0, 0, 1/3), ×2, 14 cm⁻¹, 1.8 km/s, 5.0 ps, 2.2%; branch 1 at q = (0, 1/7, 0), ×2, 13 cm⁻¹, 1.7 km/s, 5.8 ps, 2.1%; branch 3 at q = (0, 1/7, 0), ×2, 26 cm⁻¹, 2.5 km/s, 2.2 ps, 1.8%. The modes nearest Γ also stand for the longer waves that the mesh misses, so their shares, and those of the lowest frequencies, depend on the mesh. The four-phonon rates are sampled at random, so the lifetime and share of a mode that is scattered mostly that way can be far off.", "It would be 22% higher without four-phonon scattering, the same with one isotope of each element, and the same by relaxation times, which treat every collision as resisting the flow. Tunnelling between modes gives 78% of it, or 0.55 W/(m K), which is left out of the shares of the heat above. Our own correction for the longest sound waves, which phono3py's mesh samples poorly, gives 3% of the conductivity. In grains of 100 nm, whose walls scatter every phonon, it is 0.70 W/(m K), or 100% as much. That includes 0.55 W/(m K) of tunnelling, which was calculated again with the walls' scattering added to the modes' widths. Of the heat in those grains, tunnelling aside, half is carried below 35 cm⁻¹ and nine tenths below 461, and the lowest three branches carry 55%. With tunnelling, the conductivity within such a grain is 0.69 W/(m K) along a, 0.68 along b and 0.70 along c. Tunnelling isn't calculated again for the mean values without four-phonon scattering and with one isotope of each element, but is held at 0.55 W/(m K).", "By the fitted force constants, the lowest optical mode at Γ is 30 cm⁻¹, moving the atoms mostly along a, with 47% of its kinetic energy on Hf, 35% on F (11% on F6) and 18% on Sr; and the lowest mode of the waves that double the cell, at q = (0, 0, 1/2), is 19 cm⁻¹, moving the atoms mostly along a, with 46% of its kinetic energy on Hf, 30% on F and 23% on Sr. Under 40 cm⁻¹ the fit can be off by tens of cm⁻¹, and can hide a weak instability. A mode can be low because its atoms are heavy, so these shares needn't show which atom is held most loosely.", "At 600 K its phonons are strongly damped. Heat then also shifts their frequencies, which is left out, and can change the value by a third or more.", "A separate calculation of its harmonic spectrum, by frozen waves, found no imaginary mode at its own wavevectors.", "The remaining notes are on the crystal's structure and ground state.", "The crystal lies 15 meV per atom above another structure of this formula, one from OQMD in space group Cmme."]}, "run_times": {"this_property": ["Drawing of randomly displaced supercells: 3 s on 4 vCPUs (AMD EPYC).", "r²SCAN single point, 74 runs: from 9 s (96 atoms, 2 k-points) to 67 s (160 atoms, 6 k-points) on 16 vCPUs (AMD EPYC), summing to 27 min.", "r²SCAN DFPT permittivity and Born charges with their ground state (32 atoms, 24 k-points, further k-points of its own for the field's response): 32 s on 16 vCPUs (AMD EPYC).", "phono3py and FourPhonon, phonon Boltzmann transport with three-phonon scattering and randomly sampled four-phonon processes, after a fit of force constants to given forces (32 atoms, 147 three-phonon q-points): 11 min on 16 vCPUs (AMD EPYC).", "Together these used 10 vCPU-hours."]}}